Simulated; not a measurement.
{"formula": "La3(TeO6)(BO3)", "space_group": "P6_3", "property": "Seebeck coefficient against doping and temperature", "of": {"carriers": "electrons"}, "method": {"name": "Boltzmann equation at a constant relaxation time, on HSE06's bands with spin–orbit coupling, as our own script fitted them to its levels and r²SCAN's", "program": "The DFT code and BoltzTraP2 26.3.1", "known_error": "In our only tests with gaps over 1 eV in r²SCAN, on three oxides and TiCoSb, whose gaps reach 2.2 eV, it fell short of all 14 measured coefficients, typically by a third."}, "notes": ["BoltzTraP2 interpolated the bands from 26 k-points that symmetry leaves distinct, and misses further points near the edges by about 4 meV.", "Each mass is that of one parabolic band with as many electrons and the same conductivity or Seebeck coefficient.", "The values without an axis are for grains of all orientations side by side.", "While one sign of carrier conducts, the coefficient depends on how the relaxation time changes with energy, and not on its length. The second set of values has scattering in proportion to the density of states, which in doped crystals missed measurements by more, nearly always falling short, and sometimes had the wrong sign.", "The highest power factor is sought among the dopings of 10¹⁷ to 10²¹ per cm³ that give the coefficient the carriers' own sign, and leave the Fermi level within 0.5 eV of the gap.", "Doping only moves the Fermi level in the static crystal's bands, which is crude at 10²¹ per cm³. Phonon drag and polarons are left out, and whether the crystal can be so doped or so heated isn't calculated.", "The remaining notes are on the crystal's structure and ground state.", "The gap in r²SCAN is typically 20 to 30% too narrow, by our tests."], "values": {"net_doping_per_cm3": [1e+18, 1e+19, 1e+20, 1e+21], "seebeck_coefficient_microvolt_per_K": {"300 K": [-488, -293, -122, -27], "600 K": [-587, -390, -202, -57], "900 K": [-650, -452, -258, -85]}, "seebeck_coefficient_with_scattering_by_density_of_states_microvolt_per_K": {"300 K": [-428, -234, -69, 42], "600 K": [-520, -323, -135, 23], "900 K": [-585, -387, -192, -12]}, "seebeck_coefficient_by_axis_microvolt_per_K": {"a": {"300 K": [-488, -292, -121, -14], "600 K": [-582, -385, -195, -37], "900 K": [-639, -441, -246, -64]}, "c": {"300 K": [-490, -295, -125, -51], "600 K": [-598, -402, -216, -89], "900 K": [-670, -472, -280, -114]}}, "conductivity_over_relaxation_time_1e18_per_ohm_m_s": {"300 K": [0.026, 0.25, 2.3, 11], "600 K": [0.018, 0.18, 1.7, 8.2], "900 K": [0.011, 0.11, 1.0, 6.1]}, "conductivity_over_relaxation_time_by_axis_1e18_per_ohm_m_s": {"a": {"300 K": [0.027, 0.26, 2.3, 10], "600 K": [0.019, 0.19, 1.7, 7.6], "900 K": [0.011, 0.11, 1.0, 5.4]}, "c": {"300 K": [0.024, 0.24, 2.1, 11], "600 K": [0.018, 0.18, 1.6, 9.6], "900 K": [0.012, 0.12, 1.1, 7.4]}}, "fermi_level_above_the_conduction_band_bottom_eV": {"300 K": [-0.08, -0.02, 0.06, 0.24], "600 K": [-0.23, -0.11, 0.02, 0.2], "900 K": [-0.42, -0.25, -0.06, 0.15]}, "conductivity_mass_in_electron_masses": {"300 K": [1.1, 1.1, 1.2, 2.7], "600 K": [1.5, 1.5, 1.7, 3.4], "900 K": [2.5, 2.5, 2.7, 4.6]}, "seebeck_mass_in_electron_masses": {"300 K": [0.96, 0.96, 0.99, 0.92], "600 K": [1.0, 1.0, 1.1, 0.96], "900 K": [1.1, 1.1, 1.1, 0.99]}, "highest_power_factor_over_relaxation_time_1e10_W_per_m_K2_s": {"300 K": 3.4, "600 K": 7.0, "900 K": 8.0}, "doping_at_that_power_factor_per_cm3": {"300 K": 7e+19, "600 K": 2e+20, "900 K": 3e+20}, "seebeck_coefficient_at_that_power_factor_microvolt_per_K": {"300 K": -146, "600 K": -168, "900 K": -185}, "gap_of_these_bands_eV": 5.49}, "structure": {"cell": {"a": 8.929, "c": 5.685}, "sites": [["La", "6c", 0.0729, 0.3523, 0], ["B", "2a", 0, 0, 0.334], ["Te", "2b", "1/3", "2/3", 0.4588], ["O", "6c", 0.0393, 0.1697, 0.3414], ["O", "6c", 0.1365, 0.605, 0.25], ["O", "6c", 0.2236, 0.7579, 0.6541]], "relaxed_in": "r²SCAN", "starting_structure": "a guess, made by putting other elements into another crystal's structure, and relaxing or resizing it with learned potentials"}, "ground_state": {"method": "r²SCAN", "program": "dft", "energy_above_hull_meV_per_atom": 0, "magnetic_order": "none"}, "notes_on_the_results": {"notes": ["The bands are r²SCAN's, corrected by a fit to HSE06's own levels at 34 k-points. Near the edges the fit misses a point that is left out of it by about 2 meV, on average.", "The bands have a gap of 5.49 eV, against a gap of 4.32 eV in r²SCAN with spin–orbit coupling. HSE06 places f bands only roughly, so these results would be unreliable if the narrow f bands of La lay near a band edge, which this calculation doesn't tell.", "Within 0.3 eV of their bottom, the conduction bands have minima at Γ (one valley) and at Γ (one valley, 0.27 eV higher)."]}, "run_times": {"this_property": ["r²SCAN+SOC single point with band energies, 4 runs (28 atoms, 36 k-points): from 30 s (bands at 4 k-points) to 94 s (bands at 47 k-points) on 16 vCPUs (Intel Xeon), summing to 4.1 min.", "Gaussian-process model of a hybrid's correction to the bands, 3 runs: 1 to 2 s each on 4 vCPUs (AMD EPYC), summing to 4 s.", "HSE06+SOC single point with band energies, 4 runs (28 atoms, 12 k-points, light settings): from 5.2 min to 12 min (both of those: bands at 6 k-points) on 32 vCPUs (Intel Xeon), summing to 37 min.", "BoltzTraP2, band interpolation and Boltzmann transport (28 atoms, 44 bands, 26 irreducible k-points): 10 s on 4 vCPUs (AMD EPYC).", "BoltzTraP2, band interpolation and search for valleys (28 atoms, 44 bands, 26 irreducible k-points): 2 s on 4 vCPUs (AMD EPYC).", "Together these used 21 vCPU-hours."]}}